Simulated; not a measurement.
{"formula": "BaV6O11", "space_group": "P6_3/mmc", "property": "relaxed structure and ground state", "method": {"name": "PBE0", "program": "dft", "in_general": "The crystal is relaxed with density functional theory in a plane-wave PAW code, using PBE0, a hybrid functional with a quarter of exact exchange, with spin. DFT starts from a learned potential's guess (PET-MAD or PET-OMat) where that lies near the starting structure, and from the starting structure too where the guess goes far. A few collinear magnetic orders are tried wherever a moment survives, and the relaxation keeps the starting symmetry unless such an order lowers it. All this is at 0 K, for perfectly ordered crystals, without zero-point energy, spin–orbit coupling, a Hubbard U or long-range dispersion forces. Here r²SCAN relaxes each crystal first and searches its magnetic orders. PBE0 then relaxes it again on a coarser k-mesh, and its energy is corrected to the usual mesh by the change that r²SCAN shows between the two. In HSE06, where we tested it, that leaves an error of about 2 meV per atom in an insulator, and up to 20 in a metal. Where both functionals give a crystal no moments and a gap of over 0.15 eV, and r²SCAN shows that the coarser mesh displaces its structure, that is corrected in the same way."}, "caution": "Some of these results are doubtful; see the notes after them.", "values": {"volume_Å3_per_atom": 10.86, "density_g_per_cm3": 5.26, "band_gap_eV": 2.51, "least_direct_gap_eV": 2.51, "magnetic_order": "ferromagnetic", "net_spin_moment_μB_per_formula_unit": 10.0, "largest_atomic_spin_moment_μB": 1.53}, "structure": {"cell": {"a": 5.826, "c": 13.298}, "sites": [["Ba", "2c", "1/3", "2/3", 0.25], ["V", "2d", "1/3", "2/3", 0.75], ["V", "4e", 0, 0, 0.1471], ["V", "6g", 0.5, 0, 0], ["O", "4f", "1/3", "2/3", 0.5834], ["O", "6h", 0.8512, 0.7024, 0.25], ["O", "12k", 0.1748, 0.3496, 0.0764]], "relaxed_in": "PBE0", "starting_structure": "a calculated one from the Materials Project", "before_relaxation": {"space_group": "P6_3/mmc", "cell": {"a": 5.818, "c": 13.258}, "sites": [["Ba", "2c", "1/3", "2/3", 0.25], ["V", "2d", "1/3", "2/3", 0.75], ["V", "4e", 0, 0, 0.1467], ["V", "6g", 0.5, 0, 0], ["O", "4f", "1/3", "2/3", 0.5859], ["O", "6h", 0.8505, 0.701, 0.25], ["O", "12k", 0.1703, 0.3406, 0.0788]]}}, "notes_on_the_results": {"notes": ["Relaxed BaV₆O₁₁: space group P6_3/mmc, 36 atoms in the primitive cell, 10.86 Å³ per atom, 5.26 g/cm³", "Neighbours: Ba has 12 O (6 at 2.81 and 6 at 2.92 Å) [BaO₁₂ anticuboctahedron]. V1 has 5 O (3 at 1.86 and 2 at 2.22 Å) [VO₅ trigonal bipyramid]. V2 has 6 O (3 at 2.00 and 3 at 2.03 Å) [VO₆ octahedron, angles 80 to 100°]. V3 has 6 O (4 at 1.93 and 2 at 2.01 Å) [VO₆ octahedron, angles 85 to 95°]. O1 has 4 V (3 at 2.01 and 1 at 2.22 Å). O2 has 3 V (1 at 1.86 and 2 at 2.03 Å) and 2 Ba at 2.92 Å. O3 has 3 V (2 at 1.93 and 1 at 2.00 Å) and 1 Ba at 2.81 Å. The shortest V–V distance is 2.74 Å and Ba–V 3.36 Å.", "Formation energy: −2.818 eV per atom, from bcc Ba (space group Im-3m), bcc V (space group Im-3m) and O₂ molecules.", "Magnetism: ferromagnetic, with a net moment of 10.00 μB per formula unit (μ₀M = 0.596 T). The moments within atomic spheres, whose radii are about 0.4 of each atom's shortest bond and so grow with it, are V1 1.47; V2 1.53; V3 1.48 and 0.87 μB. This order is the lowest that a search in r²SCAN found from 11 collinear starts. r²SCAN ranked the orders without a gap, which changes the couplings, so an order that wasn't tried in PBE0 may lie lower. PBE0 didn't give both parallel and opposed spins in states that can be compared, so no energy between orders is given. In r²SCAN itself, the best order with opposed spins lies 21 meV per V above parallel spins.", "The d or f electrons can settle in several states. Started from orbitals that a U had ordered, they end 27 meV per atom lower than from the usual start, before PBE0 moves any atom, and that state is given. The U itself isn't in the result.", "This state shifts atoms by up to 0.07 Å, which is averaged out in the structure above. Before that averaging, 1/3 of V3 has 6 O (2 at 1.90, 2 at 1.92 and 2 at 1.98 Å), 1/3 has 6 O (2 at 1.88, 2 at 1.94 and 2 at 1.99 Å) and 1/3 has 6 O (2 at 1.97, 2 at 1.98 and 2 at 2.07 Å); V2 has 6 O at 1.97 to 2.05 Å; V1 has 5 O (2 at 1.85, 1 at 1.88 and 2 at 2.22 Å).", "PBE0 began from r²SCAN's result, and ran on a coarser k-mesh. r²SCAN makes this crystal a metal, unlike PBE0, so it can't correct the energy for that mesh, which may leave it off by a few meV per atom.", "r²SCAN had relaxed the crystal to 10.71 Å³ per atom.", "Band gap (PBE0): 2.51 eV, direct, at a point near k = (0.32, 0.28, 0.18). Both edges belong to the majority spin. The conduction bands are as low at a point near k = (0.25, 0.25, 0), to within 0.01 eV. Here k is in the reciprocal axes of the conventional cell. On this structure r²SCAN has no gap."]}, "run_times": {"this_calculation": ["The learned potential PET-OMat, first guess at the structure, which DFT may not use (36 atoms): 14 s on 4 vCPUs (Intel Xeon).", "r²SCAN single point, 2 runs (36 atoms): 17 s (75 k-points, light settings) and 28 s (32 k-points, spin-polarised) on 4 vCPUs.", "r²SCAN single point, 12 runs (36 atoms, spin-polarised): from 8 s (75 k-points, light settings) to 3.6 min (324 k-points) on 16 vCPUs, summing to 13 min.", "r²SCAN relaxation, 2 runs (36 atoms, 147 k-points, spin-polarised): 32 s (6 steps) and 82 s (8 steps) on 16 vCPUs (AMD EPYC).", "r²SCAN single point, 3 runs (spin-polarised, light settings): from 92 s (36 atoms, 75 k-points) to 13 min (72 atoms, 50 k-points) on 16 vCPUs, summing to 21 min.", "r²SCAN+U single point, 2 runs (36 atoms): 36 s (50 k-points, light settings) and 93 s (32 k-points, spin-polarised) on 4 vCPUs (Intel Xeon).", "r²SCAN+U single point (72 atoms, 25 k-points, spin-polarised, light settings): 4.3 min on 16 vCPUs (Intel Xeon).", "r²SCAN+U search for the lowest filling of the orbitals, 2 runs (36 atoms, 18 k-points, spin-polarised, light settings): 16 s to 8.1 min each on 16 vCPUs.", "r²SCAN+U single point, 14 runs (36 atoms, spin-polarised): from 9 s (32 k-points, light settings) to 4.5 min (147 k-points) on 16 vCPUs, summing to 15 min.", "PBE0 single point, 3 runs (36 atoms, 50 k-points, spin-polarised): 18 to 81 min each on 32 vCPUs, summing to 2.4 h.", "PBEsol+U single point, 2 runs (36 atoms, 18 k-points, spin-polarised): 45 to 89 s each on 4 vCPUs (Intel Xeon).", "PBEsol+U search for the lowest filling of the orbitals, 2 runs (36 atoms, 18 k-points, spin-polarised, light settings): 4.5 to 8.9 min each on 16 vCPUs (AMD EPYC).", "PBEsol+U single point (36 atoms, 18 k-points, spin-polarised): 27 s on 4 vCPUs (Intel Xeon).", "PBEsol+U single point (36 atoms, 18 k-points, spin-polarised): 27 s on 16 vCPUs (AMD EPYC).", "PBE0 single point, 2 runs (36 atoms, spin-polarised): 2.1 min (48 k-points) and 4.2 min (50 k-points) on 32 vCPUs (AMD EPYC).", "PBE0 relaxation (36 atoms, 50 k-points, spin-polarised, 9 steps): 1.8 h on 32 vCPUs (AMD EPYC).", "PBE0 relaxation, with its SCF unconverged, 2 runs (36 atoms, 50 k-points, spin-polarised): 9.3 to 13 min each on 32 vCPUs (Intel Xeon).", "r²SCAN single point with band energies, 2 runs (36 atoms, 240 k-points, spin-polarised): 84 s (bands at 6 k-points) and 2.5 min (bands at 211 k-points) on 16 vCPUs (AMD EPYC).", "PBE0 single point with band energies (36 atoms, 48 k-points, bands at 8 k-points, spin-polarised): 2.8 min on 32 vCPUs (AMD EPYC).", "Together these used 170 vCPU-hours."]}}